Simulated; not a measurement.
{"material": "amorphous SiO₂/largely crystalline HfO₂ with an oxide layer of 75% Ta and 25% Gd", "family": "dipole layers between amorphous silica and largely crystalline hafnia", "design": {"dopant": "Gd", "codopant": "Ta", "share": 75}, "added_cations_1e14_per_cm2": {"Gd": 1.81, "Ta": 5.44}, "method": "Learned potentials made this structure. NEP89 quenched the two films, and PET-MAD relaxed them, and then, with every mass set to 25 u, melted the middle of the stack at 5000 K, held it at 3200 K for 4.5 ps, cooled it to 1400 K in 9 ps and then to 100 K, and relaxed it. r²SCAN in VASP at 420 eV (PAW, Γ point, dipole correction) then relaxed it for up to 12 steps, towards 0.12 eV/Å. Atoms tagged 0 stayed where the potentials put them, and those tagged 2 moved as one body. A threshold shift is the vacuum step of a blank, which is the same stack with a layer of HfO₂, less this stack's. The learned potential is poor for open 4f shells, so it melted Y in place of Gd, and only the DFT relaxation tells the two apart. There Gd is trivalent, with its 4f electrons held in the core, so their levels are left out of the gap. Our DFT code has no PAW file of Eu, Gd or Yb with 4f in the core, so VASP calculated these cells. The undoped ones are our DFT code's.", "check_against_measurements": {"summary": "This method missed its check against measured shifts twice. At first, against the stack with no layer, only three of La, Al, Y, Mg and Sc had the right sign, where four were asked. The blank was brought in after that, and Ti, Ta, Sr and three lanthanides were tried, the last with Y standing in for them in the melt. Differences between layers were then 0.32 V off (root mean square), where 0.25 was allowed and predicting no change gives 0.44. Against the blank, ten of the 11 shifts were too negative, and two of the three measured as positive weren't reproduced. The most negative shift was about twice the largest reported for it, and for the four new elements with negative measured shifts, differences were no better than predicting none. So the check supports a large change's direction, and not its size. Most measured doses are unknown, and two values are inferred from abstracts. The other elements, and the gap, thickness and energy, are unchecked.", "properties": {"threshold shift": {"bar": "missed, with differences between layers 0.32 V off, where 0.25 was allowed and predicting no change gives 0.44, and two of three measured positive shifts not reproduced", "least_change_taken_as_resolved": "0.75 V"}}}, "limits": "There is no silicon channel, gate metal or fixed charge, and the layer was put at the interface by hand. The potentials have no explicit long-range electrostatics. PET-MAD's energies favour large dipoles more than r²SCAN's do, so it probably exaggerates differences between layers. The slab's free faces can set its gap. The melt's height is fixed by an assumed volume for each oxide, which the added thickness mostly repeats.", "zero_of_the_shifts": "The blank only adds HfO₂ to HfO₂, which should shift nothing, yet its vacuum step lies 0.26 ± 0.05 V from that of the stack with no layer, for an unknown cause. So the zero of these shifts is unsure by about that much, and those from the blank were mostly more negative than the measured ones. This layer's mean shift is negative from the blank and positive from the stack with no layer, so the calculation doesn't show which way it moves a threshold.", "cells": 125, "threshold_shift_V": {"mean": -0.2, "standard_error": 0.069}, "added_thickness_angstrom": {"mean": 3.155, "standard_error": 0.022}, "slab_gap_r2SCAN_plus_HSE06_opening_eV": {"mean": 4.791, "standard_error": 0.066}, "energy_per_cation_from_crystalline_oxide_eV": {"mean": 0.027, "standard_error": 0.028}, "single_cells_shifts_V": [0.67, -0.87, 1.31, -1.24, 0.37, -0.32, -0.07, -0.76, 0.3, -0.88, 0.33, -0.59, -0.89, -0.58, 0.56, -0.85, -0.37, -1.04, 0.41, 0.92, -0.78, 0.04, 1.01, -0.75, -1.05, -0.0, 0.03, 1.18, -0.58, -0.07, 0.49, 0.72, -1.06, 1.38, 0.23, -0.19, -0.09, -0.05, 0.36, -0.25, -0.38, 0.45, -0.69, 0.42, -2.73, -0.9, 0.01, 1.46, -0.01, -0.37, 1.26, -0.81, -0.82, 0.71, 0.32, 0.14, -0.5, 1.29, -0.23, 0.31, 0.45, -1.22, -0.42, -0.05, -2.06, -0.4, 0.99, 0.09, -0.82, -0.59, -0.74, 2.21, 1.43, -0.94, -0.4, -1.23, 0.3, -0.36, -0.31, -0.19, 0.05, -0.9, -0.52, -0.06, -1.12, -0.91, -0.43, 0.78, -0.81, -0.13, -0.42, -0.69, -0.91, -0.27, -0.59, -0.73, 0.56, -0.5, -0.8, -1.07, -1.28, -0.1, -0.5, -0.77, 0.99, -0.57, -0.01, -0.6, -0.9, -1.26, 0.79, -0.14, -0.3, -1.09, 0.51, -0.66, -0.74, 0.13, 0.68, -0.79, 0.32, -0.89, -0.7, 1.08, -0.35], "report": "Means over 125 cells, each ± its standard error. Learned potentials melted, quenched and relaxed them, and r²SCAN relaxed their middles further.\nLeft out: 2 because the gap was under 0.2 eV; 1 because an atom of the melt reached an outer face.\nThreshold shift from the blank: −0.20 ± 0.07 V. Single cells scatter by 0.77 V, with quartiles of −0.77, −0.32 and +0.32 V.\nThat is a dipole of −0.07 ± 0.03 D for each added cation, counted positive where the hafnia's side is positive.\nFrom the stack with no layer, the shift would be +0.07 ± 0.08 V. The check against measurements didn't settle which zero is better. Of its oxygens, 29% also bind Si and 51% Hf. Its depths have a standard deviation of 2.0 Å.\nTa: effective coordination number 4.9, with Ta–O bonds of 1.94 Å. Of its oxygens, 22% also bind Si and 57% Hf. Its depths have a standard deviation of 1.8 Å.\nAgainst the stack with no layer, Si–O–Si bridges change by −0.4 ± 0.2 a cell, and oxygens on just one Si by +0.9 ± 0.3. Against the blank, whose HfO₂ itself opens about two bridges, they change by +1.6 ± 0.2 and −3.1 ± 0.3.\nThickness added to the stack with no layer: +3.16 ± 0.02 Å. The melt was held 3.09 Å taller, by an assumed 42.5 Å³ for each added cation with its oxygen, so this thickness mostly repeats an input.\nGap of the whole slab: 4.79 ± 0.07 eV, against 5.09 in the blank. It is r²SCAN's mean of 3.68 eV, plus the 1.11 eV that HSE06 adds in 4 of the cells.\nIn r²SCAN the highest filled state lies 94% on O, with 35% in the two unmelted outer layers. In r²SCAN the lowest empty state lies 65% on Ta, 18% on Hf, 15% on O, with 11% in the two unmelted outer layers. A state's shares are of its weight inside VASP's PAW spheres, and another division would give other shares.\nEnergy to take in a cation from Gd₂O₃ (space group 206, relaxed in r²SCAN in VASP) and Ta₂O₅ (space group 15, relaxed in r²SCAN in VASP): +0.03 ± 0.03 eV. It includes what the fast quench leaves in the glass.\nThe learned potential is poor for open 4f shells, so it melted Y in place of Gd, and only the DFT relaxation tells the two apart. The undoped ones are our DFT code's.\nr²SCAN's root mean square force on the melted atoms was 0.27 eV/Å before it relaxed them. The largest force left in a cell has a median of 0.17 eV/Å, and is at most 12.44.", "run_times": ["melt and quench of 2 cells with the learned potential PET-MAD, 64 runs (170 atoms): 2,797 to 6,468 s each on 4 vCPUs (AMD EPYC, Intel Xeon).", "r²SCAN relaxation in VASP, 127 runs (170 atoms): 1,144 to 11,300 s each on 16 vCPUs (AMD EPYC, Intel Xeon).", "HSE06 single point in VASP, 4 runs (170 atoms): 1,618 to 2,633 s each on 16 vCPUs (AMD EPYC)."]}